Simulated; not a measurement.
{"formula": "MgPtSn2", "space_group": "P2_1/m", "property": "optical response and colour of a metal", "method": {"name": "r²SCAN", "program": "dft", "known_error": "In our tests on 21 metals, its reflectance near 633 nm missed the measured one by 4 percentage points in the median, but by 19 to 28 in copper, TiN and AuAl₂, and in an earlier test by 38 in VN."}, "notes": ["The spectrum is that of independent particles, without local fields or spin–orbit coupling. The free electrons' damping isn't calculated, but taken as 0.1 eV. The transitions between bands are smeared by 0.1 eV, and their lifetimes, which would smooth peaks and dips, are left out.", "A reflectance is a flat surface's at normal incidence, and the colour is that of its mirror reflection in daylight. They and ε are means over polarisations. The film is free-standing and has that mean ε, and the sunlight is AM1.5G. The sphere is far smaller than the wavelength, and a value for a range is a mean over photon energy.", "The lowest plasmon is taken as the first energy at which ε₁ rises through zero with an ε₂ under 2, or under 5 if that zero is sharp. The strongest peak of energy loss can lie far higher. Over 8 eV ε₁ often grazes zero, so the plasmon can be many eV wide, and another zero could have counted. Its energy hasn't been tested against measurement.", "The remaining notes are on the crystal's structure and ground state.", "r²SCAN puts grey tin, the reference for Sn, about 0.1 eV per atom too far below white tin, the metal (against the real difference in Mehl et al., arXiv:2010.07168). So a metal's formation energy can be about 0.1 eV too high for each Sn atom, as our fit to measured intermetallics also finds, with a wide scatter. That changes its energy above the hull only where elemental Sn is a competing phase."], "structure": {"cell": {"a": 4.159, "b": 8.26, "c": 5.305, "beta": 110}, "sites": [["Mg", "2e", 0.0669, 0.25, 0.1368], ["Pt", "2e", 0.7726, 0.25, 0.5599], ["Sn", "4f", 0.3474, 0.0472, 0.7191]], "relaxed_in": "r²SCAN", "starting_structure": "a calculated one from the Alexandria database"}, "values": {"unscreened_plasma_energy_of_free_electrons_eV": 4.73, "least_unscreened_plasma_energy_over_polarisations_eV": 3.82, "polarisation_of_plasmon_and_onset": "in the direction in which the crystal conducts best", "lowest_plasmon_eV": 14.59, "interband_onset_eV": null, "reflectance_percent": {"450 nm": 61, "550 nm": 61, "633 nm": 61, "650 nm": 61}, "permittivity_at_633_nm": {"ε1": -4.0, "ε2": 26}, "interband_ε2": {"0.5 eV": 35, "0.75 eV": 44, "1 eV": 47, "1.25 eV": 43, "1.5 eV": 33, "2 eV": 25, "3 eV": 15, "5 eV": 7.3}, "plasmonic_quality_−ε1/ε2_at_633_nm": 0.15, "colour_CIELAB": {"L*": 82, "a*": 1, "b*": 0, "C*": 1}, "sunlight_absorbed_by_an_opaque_piece_percent": 37, "daylight_through_a_10_nm_film_percent": 18, "width_of_hyperbolic_range_eV": 0.0, "absorption_of_a_small_sphere_in_water_um2_per_um3": {"400 to 700 nm": 12, "700 to 1350 nm": 3.9}, "mean_interband_ε2_from_800_to_2500_nm": 42}, "ground_state": {"method": "r²SCAN", "program": "dft", "energy_above_hull_meV_per_atom": 138, "magnetic_order": "none"}, "notes_on_the_results": {"notes": ["The free electrons' plasma energy is 4.73 eV (5.2 along b, 5.1 at 44° from a and 3.8 at 24° from c). The plasmon is given for light polarised in the direction in which the crystal conducts best. With the transitions between bands, the lowest plasmon lies at 14.59 eV, where that polarisation's ε₁ rises through zero and ε₂, with the free electrons' part, is 0.61.", "Up to 8 eV, the mean ε₂ of the transitions between bands has a local peak of 48 at 1.0 eV. For light polarised in the direction in which the crystal conducts best, the ε₂ of the transitions between bands is already over 1 at 0.3 eV, the lowest energy that is looked at, so no onset is given. A clear window, in which it stays under 1 just above the plasmon, is looked for only where the plasmon lies under 5 eV.", "At 633 nm, by axis, ε is −12 + 30i at 48° from c, −6.9 + 23i along b and 6.6 + 25i at 28° from a. Depending on the polarisation, the reflectance runs from 54 to 67%, a contrast of 13 points.", "The absorption of a small sphere of it in water has no strong, clear peak between 0.5 and 5 eV, but rises to 73 μm² per μm³ by 5 eV. The sphere's plasmon needs ε₁ near −3.5 and a small ε₂.", "From 0.61 eV to 2.52 eV, ε₁ is negative for one polarisation and positive for another. But to count as hyperbolic it has to be larger in size than ε₂ in both, and no such range is 0.05 eV wide. Within that stretch it comes nearest at 1.80 eV, where ε is −8.0 + 24i along b and 7.3 + 23i at 29° from a."]}, "run_times": {"this_property": ["r²SCAN single point with independent-particle optics (8 atoms, 384 k-points, 96-point k-mesh for the optics, 117 bands, k·p interpolation between the k-points): 3.1 min on 4 vCPUs (Intel Xeon)."]}}